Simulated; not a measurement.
{"formula": "MnF4", "space_group": "I4_1/a", "property": "vacancy", "of": {"defect": "F vacancy", "site": ["F", "16f", 0.0296, 0.3612, 0.7993], "charge": 0}, "method": {"name": "r²SCAN+U (U = 1.7 eV on Mn) supercell, relaxed in a fixed cell", "program": "dft", "known_error": ""}, "notes": ["It is in an antiferromagnetic supercell of 120 atoms that repeats every 12.6 Å.", "With a U, the energy of elemental F has a shift that is fitted to measured formation enthalpies.", "In the compound the chemical potential of F is at most its element's, and wherever it is lower, the vacancy costs less by as much.", "Only the neutral defect was calculated, though in a crystal with a gap a charged one may cost less.", "An element's sites are numbered in the order in which the structure lists them.", "The remaining notes are on the crystal's structure and ground state.", "In our tests on five chlorides and bromides, the gap in r²SCAN with a U was up to 1.5 eV too narrow. We have tested no fluoride, whose gap may be several eV too narrow.", "r²SCAN+U can choose the wrong magnetic order, or give one to a crystal that really has none."], "caution": "The crystal's structure or ground state is in some doubt; see the notes after the results.", "values": {"formation_energy_with_its_atom_put_in_its_element_eV": 1.66, "element_as": "F₂'s fitted energy", "change_of_net_moment_muB": 1.0}, "structure": {"origin_choice": 2, "cell": {"a": 12.611, "c": 6.061}, "sites": [["Mn", "16f", 0.1203, 0.12, 0.2634], ["F", "16f", 0.0254, 0.3822, 0.2194], ["F", "16f", 0.0296, 0.3612, 0.7993], ["F", "16f", 0.1128, 0.0206, 0.4535], ["F", "16f", 0.1308, 0.017, 0.0264]], "relaxed_in": "r²SCAN+U (U = 1.7 eV on Mn)", "starting_structure": "a calculated one from the Materials Project"}, "ground_state": {"method": "r²SCAN+U", "program": "dft", "energy_above_hull_meV_per_atom": 0, "magnetic_order": "antiferromagnetic", "kind_of_order_is_decided_in_this_method": false}, "notes_on_the_results": {"notes": ["Of the sites that DFT relaxed, the cheapest is F2.", "Relaxing moves the nearest atom, Mn, by 0.07 Å outwards.", "The crystal's gap in r²SCAN+U is 2.56 eV, and the vacancy leaves 1.0 electrons in it, about 0.3 eV above the valence band.", "Taken as a simple anion's, the vacancy frees one electron. A U can hold it on single atoms, so relaxations were started with it on chosen atoms, and with none chosen. In the lowest, it goes mainly to 1 Mn at 1.7 Å from the empty site. The moment within that atom's sphere is 3.1 μB, against 2.4 in the crystal. Every start ended in that state. Other placements may be lower.", "A learned potential (PET-OMat) gave DFT its first guesses, and found no other low minimum by pushing the atoms around this vacancy. Also relaxed: F3, at the same energy (its largest move is F's 0.19 Å). F1 and F4 don't count, since on relaxing a neighbour moves into the vacancy.", "The remaining notes are on the crystal's structure and ground state.", "The magnetic order is undecided, since the lowest states are too close to rank with confidence.", "The gap depends on the order: in r²SCAN+U and on the same k-points, another state, with a net moment of 3.0 μB per formula unit, has a gap that is 0.26 eV narrower."]}, "run_times": {"this_property": ["The learned potential PET-OMat, relaxations of a supercell with a vacancy (119 atoms, 4 defect positions): 4.3 min on 16 vCPUs (AMD EPYC).", "r²SCAN+U relaxation in a fixed cell, 13 runs (9 k-points, spin-polarised): from 2.7 min (120 atoms, 5 steps) to 8.2 min (119 atoms, 6 steps) on 16 vCPUs (Intel Xeon), summing to 77 min.", "r²SCAN+U single point, 4 runs (spin-polarised): from 17 s (40 atoms, 3×3×3 k-mesh) to 5.4 min (119 atoms, 16 k-points) on 16 vCPUs (Intel Xeon), summing to 11 min.", "Together these used 25 vCPU-hours.", "Its runs, timed or not, include those on the perfect crystal, but not any shared ones behind its element's energy."]}}